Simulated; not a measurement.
{"material": "amorphous B₄₈C₃₇H₁₅ at 2.484 g/cm³", "nominal_atomic_percent": {"B": 48.0, "C": 37.0, "H": 15.0}, "how_its_cells_were_made": "Learned potentials (NEPs) cooled 6 melts of about 113 atoms (starting temperature 3400 to 3800 K) at 120 to 510 K/ps, at the stated density. Of several coolings of each, the amorphous one of lowest energy was annealed by the learned potential PET-MAD. The amorphous ones were 6 from NEP89. VASP, in r²SCAN+rVV10 without spin, then relaxed each glass's atoms at 0 K. Springs hindered gas molecules from forming while it was hot. The density is an input. So fast a quench leaves far more dangling bonds than a real film has, and the composition may really crystallise or unmix.", "cell": "Number 1 of 6. One cell's values scatter about the glass's.", "atoms_in_the_cell": {"B": 53, "C": 41, "H": 17}, "structure": {"method": "A learned potential's quench, last relaxed in r²SCAN+rVV10 by our DFT code.", "cubic_cell_side_angstrom": 8.978, "positions_angstrom": {"B": [[0.95, 4.02, 3.69], [7.27, 3.58, 5.73], [7.47, 3.27, 0.44], [7.61, 5.09, 2.75], [0.43, 6.85, 1.59], [8.25, 8.68, 8.61], [0.26, 2.38, 4.0], [3.42, 7.81, 1.69], [7.47, 7.26, 8.41], [2.23, 2.39, 7.56], [0.9, 2.25, 1.16], [4.85, 6.91, 4.9], [4.21, 1.17, 6.48], [1.42, 5.1, 7.86], [6.71, 5.68, 8.37], [7.03, 6.79, 6.91], [4.05, 8.23, 8.94], [3.11, 8.73, 7.56], [0.34, 8.52, 1.03], [0.13, 7.21, 8.84], [4.76, 0.6, 3.08], [1.17, 3.19, 5.21], [1.86, 8.84, 1.95], [1.06, 1.32, 8.22], [6.73, 8.34, 0.46], [5.97, 4.76, 3.32], [0.13, 7.36, 5.37], [8.56, 3.55, 2.81], [4.15, 7.05, 7.6], [2.88, 0.46, 0.65], [8.07, 6.05, 0.6], [2.3, 6.28, 0.28], [6.62, 7.35, 5.11], [8.09, 5.07, 5.17], [8.56, 2.38, 5.56], [5.41, 3.3, 7.96], [1.34, 3.46, 8.47], [5.5, 6.08, 7.16], [5.67, 7.4, 2.9], [2.88, 4.05, 7.52], [5.59, 7.63, 6.45], [5.3, 1.44, 0.48], [2.79, 8.88, 4.57], [1.48, 4.51, 2.02], [8.91, 3.97, 6.31], [4.78, 5.5, 8.76], [5.63, 1.11, 5.38], [7.56, 1.4, 1.96], [1.81, 6.74, 6.65], [7.4, 7.8, 2.41], [4.97, 4.8, 6.33], [7.54, 2.67, 4.12], [2.36, 6.9, 4.2]], "C": [[7.82, 0.0, 1.38], [4.88, 2.44, 5.88], [5.14, 6.1, 3.54], [5.47, 0.21, 6.61], [0.7, 4.89, 4.99], [4.81, 8.4, 2.1], [7.81, 6.52, 5.56], [3.46, 3.2, 0.87], [0.1, 4.28, 7.85], [1.72, 6.0, 1.74], [6.72, 8.32, 3.87], [1.32, 6.6, 8.13], [0.53, 0.71, 3.92], [2.57, 2.41, 4.93], [1.29, 6.28, 5.19], [0.12, 0.01, 5.28], [2.61, 1.05, 6.97], [1.33, 0.78, 0.74], [6.21, 2.53, 0.03], [1.78, 0.14, 3.42], [8.61, 0.9, 7.67], [6.01, 0.65, 3.99], [3.77, 1.76, 0.55], [5.85, 3.53, 6.42], [4.11, 4.01, 8.62], [3.85, 5.65, 2.89], [8.67, 0.94, 6.18], [8.0, 6.43, 2.22], [2.78, 1.08, 5.54], [7.3, 4.26, 4.06], [3.53, 4.42, 6.02], [7.88, 4.66, 8.79], [3.78, 6.67, 0.19], [3.07, 7.49, 6.55], [5.32, 8.83, 0.65], [1.91, 3.41, 1.02], [3.47, 7.57, 5.07], [8.41, 2.59, 1.52], [6.67, 1.74, 3.18], [3.79, 3.21, 5.17], [2.74, 6.64, 2.68]], "H": [[4.2, 3.55, 4.22], [4.1, 5.2, 1.93], [2.95, 5.14, 5.49], [7.82, 8.43, 3.91], [6.06, 0.61, 7.43], [2.09, 4.06, 3.19], [6.45, 4.82, 2.11], [2.54, 2.21, 3.86], [3.94, 3.43, 1.82], [5.91, 2.43, 2.77], [3.48, 4.84, 3.51], [3.99, 1.5, 3.08], [3.91, 1.76, 8.42], [8.77, 0.49, 3.15], [5.86, 5.56, 0.51], [7.95, 1.74, 7.98], [5.3, 3.83, 3.04]]}}, "density": {"method": "It's an input.", "g_per_cm3": 2.48}, "pressure": {"method": "The static pressure at that density, in r²SCAN+rVV10 by our DFT code.", "known_error": "It was within 1.5 GPa of VASP's in 19 films. It depends on the quench, and isn't a prediction of a deposited film's stress.", "caution": "Some of these results are doubtful; see the notes after them.", "gpa": 13.9, "notes_on_the_results": {"caution": ["At this density the quenched network is strongly compressed, so the values below aren't those of a film that is free of stress."]}}, "thermal_conductivity": {"method": "Calculated by the harmonic theory of Allen and Feldman, in r²SCAN+rVV10 without spin, by our plane-wave PAW DFT code. That relaxed the cell's atoms again at its volume, to 0.003 eV/Å, and found its force constants by perturbation theory, at 500 eV and the k-point (¼, ¼, ¼). They were interpolated to 4×4×4 wavevectors. The long-ranged forces of the Born charges are left out in this cell, where the filled and empty levels at that k-point, which may be a defect's, lie within 0.5 eV, and the levels there are smeared by 0.05 eV. A mode's diffusivity sums its couplings to the others by the heat flux, and we gave that sum's delta function a Gaussian's standard deviation of 2.4 meV, which is four spacings of the lower half of the modes. The modes have Bose–Einstein statistics, and the structure is frozen at every temperature. Anharmonicity, the long free paths of sound waves, any electrons' heat and a film's interfaces are left out.", "known_error": "It failed its check, and can read far too low. For 17 films of silicon nitride, silicon and carbon at room temperature, it gave a median 0.7 of the measured value, and 0.4 to 1.0 for eight in ten. It told them apart no better than one constant does. Hydrogenated silicon came out at a third of the measured value, and a bulk diamond-like carbon at under a tenth. Three carbon films read 0.8 to 1.5 at room temperature, and 0.4 to 0.9 at 100 K.", "cautions": ["Some of these results are doubtful; see the notes after them."], "at_300_k_w_per_m_k": 1.71, "along_x_y_and_z_at_300_k_w_per_m_k": [1.73, 1.85, 1.56], "by_temperature_w_per_m_k": {"100 K": 0.476, "150 K": 0.847, "200 K": 1.19, "250 K": 1.48, "300 K": 1.71, "400 K": 2.04, "500 K": 2.25, "600 K": 2.39}, "notes_on_the_results": {"cautions": ["In this cell, halving or doubling the Gaussian changes the value at 100 K by 28%."]}}, "run_times": ["r²SCAN+rVV10 relaxation, perturbation theory and Allen–Feldman sums in our DFT code (111 atoms): 292 s on 16 vCPUs (AMD EPYC)."]}